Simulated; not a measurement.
{"material": "amorphous SiO₂/largely crystalline HfO₂ with an oxide layer of 50% Ga and 50% Zr", "family": "dipole layers between amorphous silica and largely crystalline hafnia", "design": {"dopant": "Zr", "codopant": "Ga", "share": 50}, "added_cations_1e14_per_cm2": {"Ga": 3.63, "Zr": 3.63}, "method": "Learned potentials made this structure. NEP89 quenched the two films, and PET-MAD relaxed them, and then, with every mass set to 25 u, melted the middle of the stack at 5000 K, held it at 3200 K for 4.5 ps, cooled it to 1400 K in 9 ps and then to 100 K, and relaxed it. r²SCAN at 500 eV (PAW, Γ point, dipole correction) then relaxed it for up to 12 steps, towards 0.12 eV/Å. Atoms tagged 0 stayed where the potentials put them, and those tagged 2 moved as one body. The undoped stacks' and crystalline oxides' values were calculated beforehand in the DFT code, with the same PAW files. A threshold shift is the vacuum step of a blank, which is the same stack with a layer of HfO₂, less this stack's.", "check_against_measurements": "This method missed its check: for six elements, differences between mean shifts were 0.32 V off, where 0.25 was allowed and predicting no change gives 0.44. That supports a large change's direction, and not its size. The other quantities are unchecked. No measured shift was compared for Ga. No measured shift was compared for Zr.", "limits": "There is no silicon channel, gate metal or fixed charge, and the layer was put at the interface by hand. The potentials have no explicit long-range electrostatics. PET-MAD's energies favour large dipoles more than r²SCAN's do, so it probably exaggerates differences between layers. The slab's free faces can set its gap. The melt's height is fixed by an assumed volume for each oxide, which the added thickness mostly repeats.", "note": "This is one small glass. Its step scatters from glass to glass by 0.6 to 1.2 V, depending on the layer, so only the mean of many is a prediction. A state's shares are as the DFT code divides it among the atoms, and another division would give other shares.", "zero_of_the_shifts": "The blank only adds HfO₂ to HfO₂, which should shift nothing, yet its vacuum step lies 0.26 ± 0.05 V from that of the stack with no layer, for an unknown cause. So the zero of these shifts is unsure by about that much, and those from the blank were mostly more negative than the measured ones.", "threshold_shift_of_all_cells_V": {"mean": 0.006, "standard_error": 0.062, "cells": 125, "mean_from_the_stack_with_no_layer": 0.278}, "r2SCAN": {"vacuum_step_hafnia_less_silica_eV": -2.229, "slab_gap_eV": 3.869, "highest_filled_state_shares": {"O": 0.96, "Si": 0.03, "Hf": 0.0, "Zr": 0.01, "Ga": 0.0}, "lowest_empty_state_shares": {"O": 0.39, "Si": 0.0, "Hf": 0.6, "Zr": 0.0, "Ga": 0.0}, "threshold_shift_V": 0.644, "largest_force_left_eV_per_angstrom": 0.077, "dopants": {"Ga": {"effective_coordination_number": 4.55, "oxygen_bond_angstrom": 1.898, "share_of_its_oxygens_on_Si": 0.38, "share_of_its_oxygens_on_Hf": 0.56}, "Zr": {"effective_coordination_number": 4.77, "oxygen_bond_angstrom": 2.047, "share_of_its_oxygens_on_Si": 0.42, "share_of_its_oxygens_on_Hf": 0.42}}, "Si_O_Si_bridges": 41, "oxygens_on_one_Si": 14, "O_O_bonds": 0}, "structure_from_the_learned_potentials": {"cell_angstrom": [10.5, 10.5, 29.0], "elements": "O O Si O O O O Si O O O Si O O O Si O Si Si O O O O O O O Si O Si Si O O O Si O O Si O Si O Si O O O O Si O O Si O Si O O O O Si O O Si O O Si Si O O Si Si O Si Si O O O Hf O Hf O Hf Hf Hf Hf Hf O O O O O Hf O O O O O O O Hf O Hf O Hf O Hf O O Hf O Hf O Hf O O O Hf O O O O Hf O O O O O Hf O Hf Hf O O O Hf O Hf O O O O Hf O Hf O O O O Zr O O Ga O O O Ga O O Ga Zr O O O Zr Ga Zr O O O O", "tags": "0111011001111001111101001101100101010000011001100000110001111011000011011112221212222212111212112221222111221211112221221212112112111111222221211111111111111111111111", "positions_angstrom": [[8.967, 6.445, 8.356], [7.03, 4.147, 15.926], [3.14, 3.51, 11.676], [5.012, 6.834, 9.833], [9.405, 0.626, 8.243], [7.857, 9.418, 15.866], [8.923, 4.57, 10.325], [9.169, 3.607, 6.488], [5.308, 5.463, 5.529], [8.311, 2.626, 12.206], [0.078, 1.322, 12.796], [9.04, 1.129, 12.398], [5.371, 9.058, 11.158], [7.286, 8.563, 8.12], [1.901, 3.538, 7.77], [2.06, 9.833, 11.053], [8.845, 0.412, 10.939], [2.058, 4.349, 9.168], [9.813, 10.41, 9.707], [2.814, 9.307, 9.722], [4.008, 9.13, 7.609], [3.63, 4.731, 9.245], [6.119, 5.39, 7.961], [0.86, 5.498, 9.03], [5.819, 0.946, 11.552], [8.36, 0.472, 13.737], [3.455, 10.267, 8.605], [3.708, 4.978, 12.094], [4.83, 10.27, 12.083], [6.698, 5.622, 6.41], [3.082, 10.198, 5.447], [0.796, 0.13, 10.345], [2.336, 0.606, 7.781], [8.726, 0.188, 15.337], [7.866, 4.524, 6.062], [4.286, 2.814, 10.794], [9.377, 0.523, 6.616], [7.292, 7.122, 6.054], [1.704, 3.716, 6.167], [3.676, 7.601, 5.314], [1.979, 0.696, 6.186], [1.634, 8.711, 12.093], [4.916, 10.116, 13.684], [3.804, 6.419, 7.494], [4.608, 0.813, 9.127], [4.463, 5.928, 13.146], [6.771, 2.698, 9.924], [8.884, 2.026, 6.163], [8.414, 7.812, 9.031], [9.402, 3.874, 8.073], [4.685, 5.792, 8.685], [0.396, 0.261, 6.038], [1.867, 3.636, 10.615], [6.777, 4.478, 11.947], [2.661, 4.949, 5.604], [9.754, 5.168, 8.978], [0.123, 4.007, 5.805], [5.469, 5.213, 14.235], [7.714, 3.63, 10.944], [5.478, 6.925, 12.38], [7.481, 7.501, 10.403], [7.172, 8.71, 6.486], [10.47, 5.414, 14.212], [2.797, 2.714, 13.024], [8.358, 9.813, 6.117], [4.127, 9.036, 5.993], [3.829, 6.07, 5.911], [2.122, 2.226, 5.61], [5.921, 7.562, 10.943], [5.385, 1.806, 10.254], [5.762, 9.239, 5.82], [9.614, 8.81, 9.421], [0.345, 6.965, 19.863], [2.589, 6.102, 16.162], [8.993, 4.245, 17.818], [3.868, 9.424, 22.152], [0.367, 5.543, 23.631], [2.116, 1.588, 23.255], [5.657, 0.302, 19.532], [7.364, 4.18, 22.162], [5.748, 5.758, 19.628], [2.117, 6.84, 23.26], [9.107, 5.59, 21.68], [7.369, 7.988, 23.686], [9.104, 0.34, 21.668], [0.366, 7.986, 23.682], [3.723, 9.693, 19.808], [0.366, 4.177, 22.157], [7.362, 9.771, 20.157], [5.816, 9.178, 18.251], [8.89, 5.138, 14.613], [5.619, 8.31, 21.871], [7.435, 4.501, 20.122], [2.115, 5.589, 21.676], [4.033, 6.925, 19.485], [0.309, 8.321, 18.438], [7.364, 2.735, 23.684], [7.366, 9.426, 22.152], [9.113, 3.064, 21.868], [9.081, 5.619, 19.52], [9.115, 8.31, 21.868], [0.365, 9.425, 22.153], [7.361, 0.293, 23.626], [0.321, 4.424, 19.922], [3.843, 8.552, 17.904], [0.425, 9.728, 20.026], [9.112, 1.589, 23.254], [5.614, 3.063, 21.87], [0.491, 3.256, 17.876], [5.618, 5.592, 21.678], [4.106, 1.673, 19.545], [5.25, 1.988, 17.098], [2.191, 5.888, 19.593], [5.808, 2.279, 14.308], [3.868, 0.29, 23.625], [2.118, 3.06, 21.865], [0.366, 2.733, 23.677], [7.106, 2.706, 17.334], [5.613, 0.34, 21.666], [3.867, 7.985, 23.682], [4.423, 7.004, 16.73], [2.116, 8.31, 21.868], [7.332, 6.917, 19.26], [5.618, 6.839, 23.264], [9.141, 9.482, 18.181], [3.877, 3.317, 18.15], [5.614, 1.586, 23.255], [1.799, 9.806, 17.832], [3.784, 4.402, 19.969], [0.358, 0.293, 23.624], [9.032, 0.402, 19.594], [2.501, 0.978, 15.096], [2.163, 0.638, 19.435], [0.453, 2.827, 16.013], [0.024, 1.668, 19.101], [3.847, 4.479, 16.285], [7.363, 5.543, 23.642], [9.115, 6.84, 23.264], [3.863, 2.732, 23.684], [3.866, 4.177, 22.159], [2.113, 0.338, 21.672], [2.036, 7.25, 17.888], [3.866, 5.542, 23.634], [3.22, 6.563, 14.066], [1.135, 2.347, 14.106], [9.394, 6.903, 17.657], [5.719, 4.446, 18.098], [1.593, 10.069, 15.899], [4.103, 9.947, 16.529], [7.332, 1.545, 19.051], [10.333, 0.03, 15.52], [8.544, 5.485, 16.395], [0.503, 4.109, 13.471], [2.231, 2.102, 18.018], [1.686, 7.746, 13.594], [4.532, 0.854, 15.179], [0.192, 6.757, 13.385], [0.743, 5.597, 15.659], [7.045, 6.609, 16.466], [6.957, 3.727, 13.838], [5.528, 5.446, 16.178], [7.523, 8.293, 17.498], [3.266, 0.193, 11.758], [2.066, 4.68, 17.961], [8.167, 1.49, 16.22], [1.844, 8.33, 15.356]]}, "structure_after_r2SCAN": {"cell_angstrom": [10.5, 10.5, 29.0], "elements": "O O Si O O O O Si O O O Si O O O Si O Si Si O O O O O O O Si O Si Si O O O Si O O Si O Si O Si O O O O Si O O Si O Si O O O O Si O O Si O O Si Si O O Si Si O Si Si O O O Hf O Hf O Hf Hf Hf Hf Hf O O O O O Hf O O O O O O O Hf O Hf O Hf O Hf O O Hf O Hf O Hf O O O Hf O O O O Hf O O O O O Hf O Hf Hf O O O Hf O Hf O O O O Hf O Hf O O O O Zr O O Ga O O O Ga O O Ga Zr O O O Zr Ga Zr O O O O", "tags": "0111011001111001111101001101100101010000011001100000110001111011000011011112221212222212111212112221222111221211112221221212112112111111222221211111111111111111111111", "positions_angstrom": [[8.967, 6.445, 8.356], [7.019, 4.124, 15.67], [3.169, 3.536, 11.595], [5.01, 6.856, 9.805], [9.405, 0.626, 8.243], [7.707, 9.384, 15.589], [8.92, 4.591, 10.305], [9.169, 3.607, 6.488], [5.308, 5.463, 5.529], [8.244, 2.642, 12.063], [-0.007, 1.305, 12.661], [8.952, 1.137, 12.256], [5.353, 9.101, 11.029], [7.286, 8.563, 8.12], [1.901, 3.538, 7.77], [2.043, 9.932, 11.0], [8.78, 0.384, 10.833], [2.055, 4.353, 9.148], [9.811, 10.399, 9.66], [2.787, 9.31, 9.711], [4.008, 9.13, 7.609], [3.626, 4.732, 9.232], [6.119, 5.39, 7.961], [0.86, 5.498, 9.03], [5.872, 0.966, 11.471], [8.231, 0.484, 13.554], [3.455, 10.267, 8.605], [3.683, 5.043, 11.92], [4.841, 10.309, 11.961], [6.698, 5.622, 6.41], [3.082, 10.198, 5.447], [0.782, 0.201, 10.276], [2.336, 0.606, 7.781], [8.605, 0.152, 15.122], [7.866, 4.524, 6.062], [4.349, 2.839, 10.772], [9.377, 0.523, 6.616], [7.292, 7.122, 6.054], [1.704, 3.716, 6.167], [3.676, 7.601, 5.314], [1.979, 0.696, 6.186], [1.577, 8.905, 12.103], [4.898, 10.112, 13.557], [3.804, 6.419, 7.494], [4.608, 0.813, 9.127], [4.424, 5.974, 12.987], [6.779, 2.697, 9.771], [8.884, 2.026, 6.163], [8.414, 7.812, 9.031], [9.402, 3.874, 8.073], [4.685, 5.792, 8.685], [0.396, 0.261, 6.038], [1.879, 3.576, 10.563], [6.69, 4.5, 11.743], [2.661, 4.949, 5.604], [9.754, 5.168, 8.978], [0.123, 4.007, 5.805], [5.397, 5.196, 14.047], [7.676, 3.646, 10.798], [5.466, 7.003, 12.326], [7.494, 7.519, 10.404], [7.172, 8.71, 6.486], [10.373, 5.41, 13.844], [2.835, 2.807, 12.99], [8.358, 9.813, 6.117], [4.127, 9.036, 5.993], [3.829, 6.07, 5.911], [2.122, 2.226, 5.61], [5.926, 7.606, 10.884], [5.413, 1.822, 10.178], [5.762, 9.239, 5.82], [9.637, 8.795, 9.399], [0.249, 6.942, 19.536], [2.492, 6.036, 15.903], [8.927, 4.236, 17.52], [3.784, 9.398, 21.806], [0.282, 5.517, 23.285], [2.031, 1.562, 22.909], [5.564, 0.284, 19.179], [7.279, 4.154, 21.816], [5.673, 5.778, 19.303], [2.032, 6.814, 22.914], [9.022, 5.564, 21.334], [7.284, 7.962, 23.34], [9.02, 0.314, 21.322], [0.282, 7.96, 23.336], [3.635, 9.662, 19.479], [0.282, 4.151, 21.811], [7.272, 9.733, 19.806], [5.712, 9.118, 17.944], [8.795, 5.197, 14.282], [5.535, 8.284, 21.525], [7.346, 4.47, 19.77], [2.031, 5.563, 21.33], [3.952, 6.896, 19.176], [0.225, 8.292, 18.098], [7.279, 2.709, 23.338], [7.281, 9.4, 21.806], [9.028, 3.038, 21.522], [8.994, 5.608, 19.191], [9.031, 8.284, 21.522], [0.281, 9.399, 21.807], [7.276, 0.267, 23.28], [0.242, 4.393, 19.602], [3.743, 8.544, 17.565], [0.335, 9.69, 19.695], [9.027, 1.563, 22.908], [5.53, 3.037, 21.524], [0.398, 3.234, 17.613], [5.533, 5.566, 21.332], [4.003, 1.635, 19.251], [5.197, 1.963, 16.881], [2.104, 5.876, 19.272], [5.739, 2.29, 14.111], [3.783, 0.264, 23.279], [2.033, 3.034, 21.519], [0.282, 2.707, 23.331], [7.048, 2.707, 17.09], [5.529, 0.314, 21.32], [3.782, 7.959, 23.336], [4.325, 6.964, 16.435], [2.032, 8.284, 21.522], [7.281, 6.91, 18.998], [5.533, 6.813, 22.918], [9.052, 9.438, 17.863], [3.786, 3.282, 17.863], [5.53, 1.56, 22.909], [1.705, 9.785, 17.528], [3.696, 4.374, 19.645], [0.274, 0.267, 23.278], [8.939, 0.364, 19.259], [2.356, 0.944, 14.837], [2.068, 0.604, 19.117], [0.328, 2.831, 15.738], [-0.061, 1.632, 18.803], [3.749, 4.405, 16.004], [7.278, 5.517, 23.296], [9.03, 6.814, 22.918], [3.778, 2.706, 23.338], [3.782, 4.151, 21.812], [2.029, 0.312, 21.326], [1.957, 7.218, 17.607], [3.782, 5.516, 23.288], [3.149, 6.576, 13.873], [1.062, 2.395, 13.886], [9.321, 6.871, 17.32], [5.621, 4.468, 17.774], [1.459, 10.045, 15.607], [4.021, 9.998, 16.281], [7.253, 1.534, 18.788], [10.189, -0.062, 15.326], [8.483, 5.485, 16.077], [0.349, 4.076, 13.118], [2.137, 2.094, 17.728], [1.604, 7.716, 13.41], [4.407, 0.924, 14.934], [0.15, 6.739, 13.005], [0.677, 5.576, 15.279], [6.958, 6.574, 16.223], [6.89, 3.728, 13.613], [5.44, 5.416, 15.949], [7.423, 8.272, 17.208], [3.286, 0.292, 11.652], [1.958, 4.669, 17.646], [8.09, 1.443, 16.033], [1.712, 8.278, 15.18]]}, "run_times": ["melt and quench of 2 cells with the learned potential PET-MAD, 64 runs (166 atoms): 2,154 to 4,766 s each on 4 vCPUs (AMD EPYC, Intel Xeon).", "r²SCAN relaxation, 128 runs (166 atoms): 99 to 749 s each on 16 vCPUs (AMD EPYC, Intel Xeon).", "HSE06 single point, 4 runs (166 atoms): 464 to 892 s each on 16 vCPUs (AMD EPYC, Intel Xeon)."]}